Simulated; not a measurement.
{"material": "amorphous SiO₂/largely crystalline HfO₂ with an oxide layer of 75% Al and 25% La", "family": "dipole layers between amorphous silica and largely crystalline hafnia", "design": {"dopant": "Al", "codopant": "La", "share": 25}, "added_cations_1e14_per_cm2": {"Al": 5.44, "La": 1.81}, "method": "Learned potentials made this structure. NEP89 quenched the two films, and PET-MAD relaxed them, and then, with every mass set to 25 u, melted the middle of the stack at 5000 K, held it at 3200 K for 4.5 ps, cooled it to 1400 K in 9 ps and then to 100 K, and relaxed it. r²SCAN at 500 eV (PAW, Γ point, dipole correction) then relaxed it for up to 12 steps, towards 0.12 eV/Å. Atoms tagged 0 stayed where the potentials put them, and those tagged 2 moved as one body. The undoped stacks' and crystalline oxides' values were calculated beforehand in the DFT code, with the same PAW files. A threshold shift is the vacuum step of a blank, which is the same stack with a layer of HfO₂, less this stack's.", "check_against_measurements": "This method missed its check: for six elements, differences between mean shifts were 0.32 V off, where 0.25 was allowed and predicting no change gives 0.44. That supports a large change's direction, and not its size. The other quantities are unchecked. Measured with Al alone, in other stacks: +40 mV for each 10¹⁴/cm² (Suarez-Segovia et al., IEEE Electron Device Letters), and +0.12 V for 0.56 nm of its oxide (Zheng et al., IEEE Transactions on Electron Devices, 2022).", "limits": "There is no silicon channel, gate metal or fixed charge, and the layer was put at the interface by hand. The potentials have no explicit long-range electrostatics. PET-MAD's energies favour large dipoles more than r²SCAN's do, so it probably exaggerates differences between layers. The slab's free faces can set its gap. The melt's height is fixed by an assumed volume for each oxide, which the added thickness mostly repeats.", "note": "This is one small glass. Its step scatters from glass to glass by 0.6 to 1.2 V, depending on the layer, so only the mean of many is a prediction. A state's shares are as the DFT code divides it among the atoms, and another division would give other shares.", "zero_of_the_shifts": "The blank only adds HfO₂ to HfO₂, which should shift nothing, yet its vacuum step lies 0.26 ± 0.05 V from that of the stack with no layer, for an unknown cause. So the zero of these shifts is unsure by about that much, and those from the blank were mostly more negative than the measured ones. This layer's mean shift is negative from the blank and positive from the stack with no layer, so the calculation doesn't show which way it moves a threshold.", "threshold_shift_of_all_cells_V": {"mean": -0.22, "standard_error": 0.081, "cells": 126, "mean_from_the_stack_with_no_layer": 0.052}, "r2SCAN": {"vacuum_step_hafnia_less_silica_eV": -1.273, "slab_gap_eV": 4.287, "highest_filled_state_shares": {"O": 0.95, "Si": 0.0, "Hf": 0.05, "Al": 0.0, "La": 0.0}, "lowest_empty_state_shares": {"O": 0.06, "Si": 0.0, "Hf": 0.0, "Al": 0.01, "La": 0.93}, "threshold_shift_V": -0.15, "largest_force_left_eV_per_angstrom": 0.082, "dopants": {"Al": {"effective_coordination_number": 3.92, "oxygen_bond_angstrom": 1.771, "share_of_its_oxygens_on_Si": 0.5, "share_of_its_oxygens_on_Hf": 0.33}, "La": {"effective_coordination_number": 3.87, "oxygen_bond_angstrom": 2.326, "share_of_its_oxygens_on_Si": 0.38, "share_of_its_oxygens_on_Hf": 0.38}}, "Si_O_Si_bridges": 42, "oxygens_on_one_Si": 12, "O_O_bonds": 0}, "structure_from_the_learned_potentials": {"cell_angstrom": [10.5, 10.5, 29.0], "elements": "O O Si O O O O O O Si Si O Si Si Si O O O Si O O O Si O O O Si Si O O Si O O O Si O Si O O Si O O O O O Si O Si O Si Si O O Si Si Si O O O O O Si O O O O Si Si O O O O Hf Hf O Hf O O Hf O Hf O O Hf Hf O Hf O Hf O O O O O O Hf O O O O O Hf O Hf O O Hf Hf O O Hf O O O O O O O O O Hf O O O O Hf O O Hf Hf Hf O O Hf O Hf Hf O O O O O Hf O O O O O Al La O La Al O O O O Al O O Al O Al Al", "tags": "10000100011111010100010000011110100100011101110110011100100100010010101011121212111122212122221111112211112121212221212212112212111122222222112211111111111111111111", "positions_angstrom": [[5.239, 3.954, 10.358], [2.27, 1.735, 8.577], [4.449, 5.534, 6.379], [8.019, 7.15, 5.386], [8.524, 3.012, 6.611], [1.251, 7.529, 10.937], [5.318, 6.712, 5.638], [0.569, 9.319, 8.826], [6.514, 10.289, 7.877], [2.831, 0.782, 9.792], [6.418, 7.149, 13.686], [5.806, 8.833, 9.923], [7.116, 1.238, 14.592], [4.908, 9.878, 13.887], [6.81, 8.898, 8.694], [7.695, 2.452, 13.661], [5.598, 1.404, 6.014], [8.338, 9.027, 9.335], [6.651, 0.181, 6.278], [6.735, 7.722, 7.584], [9.37, 0.597, 8.03], [3.739, 9.662, 14.966], [8.494, 4.187, 7.724], [1.124, 5.967, 8.502], [9.398, 8.479, 7.077], [2.342, 7.92, 7.355], [1.857, 1.486, 6.989], [9.796, 3.899, 10.344], [4.205, 1.414, 10.373], [0.898, 8.456, 17.555], [8.046, 2.224, 12.079], [7.057, 4.287, 8.424], [4.253, 2.781, 12.607], [2.818, 5.676, 6.285], [5.484, 4.293, 8.768], [9.321, 8.409, 15.494], [4.62, 2.615, 6.511], [8.17, 0.663, 5.842], [8.886, 5.684, 7.307], [5.21, 8.384, 11.324], [1.431, 2.039, 13.438], [2.668, 6.896, 13.22], [1.88, 10.378, 6.757], [3.995, 7.404, 11.009], [1.736, 0.604, 10.981], [0.998, 6.088, 10.108], [4.791, 5.529, 7.974], [8.545, 6.966, 15.544], [5.618, 0.787, 14.071], [1.972, 9.331, 7.99], [1.638, 6.504, 7.035], [0.577, 3.136, 10.873], [0.006, 2.263, 16.037], [2.622, 6.842, 11.634], [9.27, 1.555, 6.707], [6.573, 7.714, 5.964], [2.289, 5.411, 10.883], [0.367, 1.914, 6.43], [4.869, 4.063, 5.779], [6.58, 1.868, 11.417], [4.868, 2.918, 8.113], [9.285, 6.987, 6.425], [3.149, 9.836, 8.982], [8.516, 3.556, 11.285], [9.59, 3.572, 8.752], [6.321, 9.27, 5.492], [5.053, 2.525, 11.216], [9.541, 9.507, 8.333], [4.675, 9.568, 12.319], [3.066, 2.214, 6.192], [9.747, 5.988, 16.028], [0.346, 6.641, 6.034], [4.941, 4.355, 19.51], [8.419, 4.142, 19.57], [10.21, 0.528, 19.921], [3.215, 0.777, 22.076], [3.115, 8.478, 19.339], [8.465, 9.869, 21.598], [4.93, 9.645, 19.373], [6.714, 7.464, 23.611], [10.287, 1.817, 18.092], [9.348, 10.481, 17.624], [10.361, 5.751, 19.99], [6.506, 1.852, 18.043], [10.214, 6.025, 22.088], [3.211, 4.65, 23.561], [8.468, 3.36, 23.184], [4.873, 3.058, 17.831], [4.966, 8.612, 23.182], [8.509, 8.096, 18.066], [1.466, 7.141, 21.795], [4.963, 1.895, 21.791], [4.965, 7.143, 21.793], [3.213, 9.901, 23.544], [3.477, 6.927, 15.928], [8.542, 9.612, 19.431], [2.788, 1.995, 15.561], [1.533, 0.554, 17.898], [6.981, 1.582, 16.134], [10.265, 8.434, 19.82], [10.213, 7.463, 23.61], [3.215, 6.024, 22.088], [6.61, 8.484, 19.608], [1.499, 4.383, 19.536], [4.964, 5.796, 18.062], [6.6, 3.192, 19.695], [6.714, 6.027, 22.085], [3.208, 1.822, 18.165], [10.219, 2.21, 23.604], [3.182, 5.765, 19.897], [8.465, 8.614, 23.182], [1.488, 5.794, 17.905], [8.47, 4.619, 21.605], [1.469, 1.894, 21.786], [1.46, 9.866, 21.597], [6.838, 0.482, 19.644], [6.717, 9.906, 23.554], [3.199, 0.496, 19.896], [4.97, 9.867, 21.598], [10.22, 4.653, 23.562], [1.387, 9.675, 19.417], [3.215, 2.207, 23.611], [8.467, 5.596, 18.253], [4.956, 8.328, 17.581], [4.96, 4.617, 21.605], [4.964, 3.36, 23.186], [1.554, 3.156, 17.858], [6.715, 4.653, 23.556], [3.281, 6.881, 18.102], [6.781, 6.914, 18.286], [10.142, 6.921, 18.369], [6.652, 5.706, 19.991], [8.463, 7.144, 21.793], [10.217, 0.775, 22.078], [6.715, 2.213, 23.607], [1.465, 8.61, 23.182], [6.715, 0.778, 22.079], [3.217, 7.461, 23.614], [10.214, 9.904, 23.553], [8.466, 1.894, 21.791], [6.429, 7.668, 12.141], [10.29, 3.231, 19.664], [1.468, 3.359, 23.184], [1.465, 4.615, 21.602], [2.863, 4.448, 14.498], [8.029, 6.938, 13.942], [5.34, 6.024, 13.963], [0.513, 10.221, 15.023], [10.332, 9.466, 16.502], [0.957, 4.375, 15.902], [9.4, 1.181, 12.05], [9.559, 9.384, 13.304], [3.111, 2.778, 13.925], [3.209, 3.182, 19.738], [10.047, 5.508, 10.487], [7.108, 6.824, 16.259], [8.024, 10.445, 14.208], [4.507, 8.375, 15.884], [8.431, 2.639, 18.109], [4.842, 0.513, 17.914], [3.636, 6.002, 14.373], [5.804, 8.517, 14.526], [0.692, 1.725, 11.814], [1.205, 1.32, 15.109]]}, "structure_after_r2SCAN": {"cell_angstrom": [10.5, 10.5, 29.0], "elements": "O O Si O O O O O O Si Si O Si Si Si O O O Si O O O Si O O O Si Si O O Si O O O Si O Si O O Si O O O O O Si O Si O Si Si O O Si Si Si O O O O O Si O O O O Si Si O O O O Hf Hf O Hf O O Hf O Hf O O Hf Hf O Hf O Hf O O O O O O Hf O O O O O Hf O Hf O O Hf Hf O O Hf O O O O O O O O O Hf O O O O Hf O O Hf Hf Hf O O Hf O Hf Hf O O O O O Hf O O O O O Al La O La Al O O O O Al O O Al O Al Al", "tags": "10000100011111010100010000011110100100011101110110011100100100010010101011121212111122212122221111112211112121212221212212112212111122222222112211111111111111111111", "positions_angstrom": [[5.298, 3.916, 10.352], [2.27, 1.735, 8.577], [4.449, 5.534, 6.379], [8.019, 7.15, 5.386], [8.524, 3.012, 6.611], [1.312, 7.411, 10.978], [5.318, 6.712, 5.638], [0.569, 9.319, 8.826], [6.514, 10.289, 7.877], [2.893, 0.777, 9.755], [6.573, 6.848, 13.376], [5.754, 8.844, 9.854], [7.31, 0.792, 14.288], [5.022, 9.576, 13.733], [6.81, 8.898, 8.694], [7.821, 2.146, 13.526], [5.598, 1.404, 6.014], [8.34, 9.024, 9.339], [6.651, 0.181, 6.278], [6.735, 7.722, 7.584], [9.37, 0.597, 8.03], [3.947, 9.349, 14.892], [8.494, 4.187, 7.724], [1.124, 5.967, 8.502], [9.398, 8.479, 7.077], [2.342, 7.92, 7.355], [1.857, 1.486, 6.989], [9.811, 3.874, 10.344], [4.294, 1.366, 10.283], [1.13, 8.059, 17.156], [8.157, 2.068, 11.934], [7.057, 4.287, 8.424], [4.49, 2.616, 12.549], [2.818, 5.676, 6.285], [5.484, 4.293, 8.768], [9.516, 8.123, 15.074], [4.62, 2.615, 6.511], [8.17, 0.663, 5.842], [8.886, 5.684, 7.307], [5.198, 8.174, 11.17], [1.612, 1.914, 13.334], [2.879, 6.614, 13.096], [1.88, 10.378, 6.757], [4.018, 7.185, 10.758], [1.821, 0.566, 10.944], [0.996, 6.016, 10.096], [4.791, 5.529, 7.974], [8.746, 6.682, 15.125], [5.76, 0.476, 13.825], [1.972, 9.331, 7.99], [1.638, 6.504, 7.035], [0.618, 3.145, 10.861], [0.196, 1.823, 15.726], [2.719, 6.643, 11.529], [9.27, 1.555, 6.707], [6.573, 7.714, 5.964], [2.283, 5.256, 10.776], [0.367, 1.914, 6.43], [4.869, 4.063, 5.779], [6.717, 1.746, 11.211], [4.868, 2.918, 8.113], [9.285, 6.987, 6.425], [3.149, 9.836, 8.982], [8.563, 3.506, 11.303], [9.59, 3.572, 8.752], [6.321, 9.27, 5.492], [5.2, 2.429, 11.116], [9.541, 9.507, 8.333], [4.603, 9.269, 12.212], [3.066, 2.214, 6.192], [9.955, 5.7, 15.56], [0.346, 6.641, 6.034], [5.216, 3.901, 19.108], [8.681, 3.744, 19.175], [10.502, 0.098, 19.543], [3.497, 0.328, 21.684], [3.368, 8.045, 18.963], [8.747, 9.42, 21.205], [5.21, 9.221, 19.024], [6.996, 7.015, 23.218], [10.534, 1.399, 17.779], [9.603, 10.059, 17.274], [10.618, 5.32, 19.597], [6.79, 1.403, 17.71], [10.496, 5.576, 21.695], [3.493, 4.202, 23.169], [8.75, 2.911, 22.792], [5.18, 2.619, 17.418], [5.248, 8.163, 22.789], [8.778, 7.676, 17.671], [1.748, 6.692, 21.403], [5.245, 1.446, 21.398], [5.247, 6.694, 21.4], [3.495, 9.452, 23.152], [3.758, 6.597, 15.677], [8.814, 9.165, 19.055], [3.081, 1.564, 15.352], [1.79, 0.133, 17.479], [7.307, 0.928, 15.86], [10.542, 8.006, 19.44], [10.495, 7.014, 23.218], [3.497, 5.575, 21.695], [6.918, 8.05, 19.268], [1.753, 3.949, 19.142], [5.241, 5.359, 17.686], [6.871, 2.756, 19.337], [6.996, 5.578, 21.692], [3.476, 1.408, 17.706], [10.501, 1.761, 23.212], [3.451, 5.313, 19.52], [8.747, 8.166, 22.79], [1.731, 5.383, 17.515], [8.752, 4.17, 21.212], [1.751, 1.446, 21.393], [1.742, 9.418, 21.205], [7.11, 0.047, 19.296], [6.999, 9.458, 23.161], [3.448, 0.055, 19.497], [5.252, 9.419, 21.206], [10.502, 4.204, 23.169], [1.669, 9.264, 19.018], [3.497, 1.758, 23.218], [8.76, 5.171, 17.818], [5.284, 7.898, 17.32], [5.242, 4.168, 21.213], [5.246, 2.911, 22.793], [1.763, 2.737, 17.484], [6.997, 4.205, 23.163], [3.541, 6.435, 17.774], [7.053, 6.505, 17.914], [10.414, 6.522, 17.99], [6.959, 5.265, 19.591], [8.745, 6.695, 21.401], [10.499, 0.327, 21.685], [6.997, 1.764, 23.214], [1.747, 8.162, 22.79], [6.997, 0.329, 21.686], [3.499, 7.012, 23.221], [10.496, 9.456, 23.16], [8.748, 1.446, 21.398], [6.447, 7.406, 11.855], [10.544, 2.807, 19.328], [1.75, 2.91, 22.791], [1.747, 4.166, 21.21], [3.06, 4.142, 14.409], [8.193, 6.653, 13.536], [5.541, 5.682, 13.676], [0.783, 9.857, 14.66], [10.576, 9.082, 16.125], [0.983, 3.976, 15.51], [9.536, 1.099, 11.822], [9.845, 9.097, 12.888], [3.341, 2.505, 13.818], [3.481, 2.75, 19.297], [10.033, 5.492, 10.498], [7.33, 6.508, 15.868], [8.134, 10.05, 13.657], [4.784, 8.024, 15.665], [8.693, 2.248, 17.73], [5.115, 0.078, 17.564], [3.868, 5.655, 14.173], [5.971, 8.205, 14.251], [0.779, 1.694, 11.735], [1.471, 0.934, 14.889]]}, "run_times": ["melt and quench of 2 cells with the learned potential PET-MAD, 64 runs (164 atoms): 3,128 to 5,920 s each on 4 vCPUs (AMD EPYC).", "r²SCAN relaxation, 128 runs (164 atoms): 128 to 1,549 s each on 16 vCPUs (AMD EPYC, Intel Xeon).", "HSE06 single point, 4 runs (164 atoms): 584 to 747 s each on 16 vCPUs (Intel Xeon)."]}